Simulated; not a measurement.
{"formula": "TaNb4", "space_group": "I4/m", "property": "surface energy and work function", "of": {"face": "(1 0 0)", "termination": "Nb, with Nb at 0.70 Å and Ta at 1.46 Å beneath it as cut"}, "method": {"name": "r²SCAN on a slab", "program": "dft", "known_error": "In our r²SCAN tests, work functions were 0.2 eV too low on average and up to 0.7 (37 faces of 16 crystals), and five elements' mean surface energies within 21% of measurement; compounds' are untested."}, "notes": ["The surface stress is rough: in our test on one face of a metal, it went from 0.8 to 1.9 N/m with the mesh and the thickness.", "The cut breaks 32.8 Nb–Nb (2.83 to 3.33 Å) and 24.6 Ta–Nb (2.88 to 3.27 Å) bonds per nm², for the two new faces together.", "The slab is bare and stoichiometric. A learned potential (PET-OMat) chose its cut and starting positions, from which r²SCAN relaxed it. A reconstruction may have been missed, and no other thickness was tried.", "The values leave out spin–orbit coupling."], "values": {"surface_energy_J_per_m2": 2.49, "work_function_eV": 3.96, "tensile_surface_stress_averaged_over_directions_N_per_m": 2.2, "outer_atoms_move_out_from_slab_middle_A": {"Nb": -0.28}}, "structure": {"cell": {"a": 7.381, "c": 3.308}, "sites": [["Ta", "2a", 0, 0, 0], ["Nb", "8h", 0.1984, 0.3966, 0]], "relaxed_in": "r²SCAN", "starting_structure": "a guess, made by putting other elements into another crystal's structure, and relaxing or resizing it with learned potentials", "slab": {"atoms": 20, "thickness_A": 14.8, "surface_cell": {"a": 3.31, "b": 7.38, "gamma": 90.0}}}, "ground_state": {"method": "r²SCAN", "program": "dft", "energy_above_hull_meV_per_atom": 1, "magnetic_order": "none"}, "run_times": {"this_property": ["The learned potential PET-OMat, first guess at the structure, which DFT may not use (5 atoms): 11 s on 4 vCPUs (AMD EPYC).", "The learned potential PET-OMat, screening and relaxations of candidate slabs, 4 runs (at most 112 atoms): from 22 s (1 face) to 82 s (15 faces) on 16 vCPUs, summing to 2.6 min.", "r²SCAN relaxation in a fixed cell, 3 runs (cell with vacuum): from 28 s (15 atoms, 121 k-points, 6 steps) to 57 s (30 atoms, 35 k-points, 5 steps) on 16 vCPUs (AMD EPYC), summing to 1.9 min.", "r²SCAN single point, 3 runs (cell with vacuum): from 23 s (20 atoms, 136 k-points) to 58 s (30 atoms, 80 k-points) on 16 vCPUs, summing to 1.8 min.", "r²SCAN single point, 3 runs (5 atoms): from 45 s (2,210 k-points) to 49 s (2,448 k-points) on 4 vCPUs (AMD EPYC), summing to 2.4 min.", "Together these used 1.8 vCPU-hours.", "These runs were for 3 cuts of its faces together."]}}